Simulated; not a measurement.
{"formula": "NbO2", "space_group": "C2/m", "property": "orbital make-up of the electronic states", "method": {"name": "r²SCAN, with Löwdin's projections of the states", "program": "our DFT code", "known_error": "In our tests on 61 crystals, our DFT code and VASP agreed within 0.05 eV on a centre and 1 point on a share nine times in ten, but another choice of orbitals often changes a share by 10 to 60% of itself, and typically moves a centre by 0.1 eV, or by 0.3 for an early metal's d and 0.7 for a metal's p."}, "notes": ["Our DFT code projects the states on free atoms' orbitals, made orthogonal by Löwdin's method, and our own script averages over energy, so counts and shares are approximate.", "A shell's centre is the mean energy of the middle 80% of its filled states, over all its element's atoms, and its marks are the means around their 10% and 90% points. Its count includes its share of the bonds, so a formally empty shell has one too.", "What a shell has below the lowest energy that is counted, as in the 2s bands of N, O and F, is left out, so its count can be short.", "Energies are from the Fermi level, and states are counted down to −12 eV. A shell may have gaps between its marks, so its centre is a mean and needn't be a level. Weight in a distant band can pull a mark far out, and the centre too.", "Densities of states are of both spins, and are converged to about 5%, except beside narrow peaks and in dips. Those at the Fermi level are averaged over about 0.1 eV, so beside a steep edge they take in its tail.", "The rest of the states lies in shells that aren't named, such as most elements' outer s, or in no orbital, as between the atoms. Most metals' empty p shells aren't projected on, so their neighbours' counts and shares take in part of that weight."], "caution": "The crystal's structure or ground state is in some doubt; see the notes after the results.", "values": {"filled_shells": {"Nb 4d": {"electrons_per_atom": 2.9, "centre_eV": -5.27, "lower_mark_eV": -8.2, "upper_mark_eV": -0.4}, "O 2p": {"electrons_per_atom": 4.8, "centre_eV": -5.96, "lower_mark_eV": -8.0, "upper_mark_eV": -4.4}}, "states_at_the_fermi_level_per_eV_per_atom": 0.14, "mean_states_per_eV_per_atom_in_ranges_from_the_fermi_level": {"−1.5 to 0 eV": 0.22, "−0.3 to 0 eV": 0.51, "0 to 0.3 eV": 0.12, "0 to 1.5 eV": 0.4}, "shares_at_the_fermi_level_percent": {"Nb 4d": 85, "O 2p": 12, "the rest": 3}, "states_at_the_fermi_level_per_eV_per_atom_of_its_element": {"Nb 4d": 0.37, "O 2p": 0.026}}, "structure": {"cell": {"a": 13.191, "b": 3.87, "c": 6.842, "beta": 111.56}, "sites": [["Nb", "4i", 0.0892, 0, 0.1561], ["Nb", "4i", 0.1932, 0, 0.7659], ["O", "4i", 0.0641, 0, 0.8335], ["O", "4i", 0.1387, 0, 0.4868], ["O", "4i", 0.2654, 0, 0.1548], ["O", "4i", 0.3611, 0, 0.8276]], "relaxed_in": "r²SCAN", "starting_structure": "a calculated one from the Alexandria database"}, "ground_state": {"method": "r²SCAN", "program": "our DFT code", "energy_above_hull_meV_per_atom": 47, "magnetic_order": "none"}, "notes_on_the_results": {"notes": ["Within 1.5 eV of the Fermi level the density of states, per eV and atom and averaged over about 0.1 eV, is highest (0.73) at the upper end of that range. Unaveraged, it is under 0.002, as in a gap or a very light band, from about −0.97 to −0.47 eV.", "The remaining notes are on the crystal's structure and ground state.", "The crystal lies 47 meV per atom above another structure of this formula, one from the Materials Project in space group I4_1/a.", "The ground state's bands, in r²SCAN, touch or overlap only slightly, and that functional can close a real gap."]}, "run_times": {"this_property": ["Our DFT code, r²SCAN single point with density of states (12 atoms, 600 k-points, 3,564-point k-mesh for the density of states): 35 s on 16 vCPUs (AMD EPYC)."]}}